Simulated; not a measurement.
{"formula": "Na3Cr(BO3)(PO4)", "space_group": "P2_1/m", "property": "effective masses", "method": {"name": "r²SCAN+U without spin–orbit coupling or phonons, as the bare bands' conductivity masses, averaged over each edge's carriers at 300 K", "program": "The DFT code and BoltzTraP2 26.3.1"}, "notes": ["A carrier's mass is the harmonic mean over directions.", "The distance to the next band is the least at one k-point, among the states within 0.1 eV of the edge.", "The moments are held in their order, which a real crystal may have lost at 300 K. Another order, even of nearly the same energy, can halve or double a heavy mass.", "Values are capped at 50 mₑ. A heavier mass is only rough, and the interpolation's noise can make it far too light.", "These masses can depend strongly on the U, and with the same U two codes differed by a quarter in one of our tests. Real carriers in such a crystal may hop as small polarons, which are left out.", "The remaining notes are on the crystal's structure and ground state.", "In our tests on oxides, the gap in r²SCAN with a U missed measured ones by 0.5 eV on average, and was about as often too wide as too narrow.", "r²SCAN+U can choose the wrong magnetic order, or give one to a crystal that really has none."], "caution": "Some of these results are doubtful; see the notes after them.", "values": {"electron_mass_mₑ": 4.0, "electron_masses_by_direction_mₑ": {"along b": 1.4, "at 19° from the normal to the ab plane": "over 50", "at 19° from a": "over 50"}, "electron_density_of_states_mass_mₑ": 6.8, "effective_density_of_conduction_states_at_300_K_per_cm3": 4.4e+20, "distance_to_the_next_conduction_band_of_its_spin_eV": 0.09, "hole_mass_mₑ": 31, "hole_masses_by_direction_mₑ": {"at 2° from [10−1]": 15, "at 27° from [101]": 38, "along b": "over 50"}, "hole_density_of_states_mass_mₑ": 16, "effective_density_of_valence_states_at_300_K_per_cm3": 1.6e+21, "distance_to_the_next_valence_band_of_its_spin_eV": 0.01}, "structure": {"cell": {"a": 5.195, "b": 6.472, "c": 8.825, "beta": 91.57}, "sites": [["Na", "2e", 0.2379, 0.25, 0.0714], ["Na", "4f", 0.2494, 0.5044, 0.7433], ["Cr", "2e", 0.7781, 0.25, 0.6651], ["B", "2e", 0.7256, 0.25, 0.9325], ["P", "2e", 0.2818, 0.25, 0.4216], ["O", "2e", 0.1258, 0.25, 0.566], ["O", "2e", 0.5247, 0.25, 0.8236], ["O", "2e", 0.5731, 0.25, 0.464], ["O", "2e", 0.6956, 0.25, 0.082], ["O", "2e", 0.9626, 0.25, 0.8612], ["O", "4f", 0.2154, 0.0614, 0.3211]], "relaxed_in": "r²SCAN+U (U = 1 eV on Cr)", "starting_structure": "a calculated one from the Materials Project"}, "ground_state": {"method": "r²SCAN+U", "program": "dft", "energy_above_hull_meV_per_atom": 17, "magnetic_order": "antiferromagnetic"}, "notes_on_the_results": {"notes": ["Electrons: 1.39 mₑ along b, 58 at 19° from the normal to the ab plane and 89 at 19° from a, with a harmonic mean of 4.02. Their density-of-states mass, with all bands and valleys, is 6.80 mₑ. At the edge's own wavevector, the next band of its spin lies 0.13 eV higher. Among the states within 0.1 eV of the edge, that vertical distance falls to about 0.09 eV.", "Holes: 14.7 mₑ at 2° from [10−1], 37.6 at 27° from [101] and 800 along b, with a harmonic mean of 31.3. Their density-of-states mass, with all bands and valleys, is 16.1 mₑ. At the edge's own wavevector, the next band of its spin lies 0.06 eV lower. Among the states within 0.1 eV of the edge, that vertical distance falls to about 0.01 eV.", "The magnetic cell is twice as large as the crystal's primitive cell. That folds the bands, so the next band can be the same one, brought from another wavevector."], "on_the_method": {"known_error": "We have no test on magnets or on bands as narrow as its electrons' and holes', whose masses depend strongly on the functional and the U, and whose real carriers often hop as small polarons."}}, "run_times": {"this_property": ["r²SCAN+U single point with band energies, 7 runs (52 atoms, 60 k-points, spin-polarised): from 2.0 min (bands at 50 k-points) to 6.2 min (bands at 299 k-points) on 16 vCPUs, summing to 27 min.", "BoltzTraP2, band interpolation and Boltzmann transport (52 atoms, 20 bands, 580 irreducible k-points): 10 s on 4 vCPUs (AMD EPYC).", "Together these used 7.1 vCPU-hours."]}}